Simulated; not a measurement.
{"formula": "SnS2", "space_group": "P-3m1", "property": "a U for most anions' p and metals' d shells, and the gap", "method": {"name": "ACBN0, starting from the crystal as relaxed in r²SCAN+rVV10", "program": "Octopus 16.4; Quantum ESPRESSO 7.5", "run_in": "PBEsol+U by ACBN0", "as_run": ["Octopus calculated a U, less its J, for each shell below, from its own orbitals and occupations by ACBN0, self-consistently in PBEsol, without spin or spin–orbit coupling and with no atom moved."], "by_quantity": ["band gap: PBEsol with ACBN0's U's"], "in_general": "ACBN0 gives most anions' p shells and most metals' filled or filling d shells a U, from their Hartree–Fock energy, self-consistently in PBEsol without spin–orbit coupling. Its orbitals aren't orthogonalised, which can change gaps by 1 eV. A magnet starts from its ground state's order, and its orbitals' states aren't searched. On 67 crystals, four magnetic, our tests missed measured gaps by 0.5 eV on average, and by up to 2.4. Octopus calculates the U's and the bands, and Quantum ESPRESSO checks the gap with the same U's. Our own scripts read the gaps from them."}, "notes": ["Octopus calculated a U, less its J, for each shell below, from its own orbitals and occupations by ACBN0, self-consistently in PBEsol, without spin or spin–orbit coupling and with no atom moved.", "Hubbard U: Sn 4d 17.14 and S 3p 4.68 eV. No other shell gets one. A state counts towards a U by its share on that shell, so the U is smaller, often by half, where the shell's band mixes with another.", "The band edges were sought on the k-mesh, and at the ground state's own edges and nearest valleys."], "structure": {"cell": {"a": 3.661, "c": 5.965}, "sites": [["Sn", "1a", 0, 0, 0], ["S", "2d", "1/3", "2/3", 0.2455]], "relaxed_in": "r²SCAN+rVV10", "starting_structure": "a measured one from the Crystallography Open Database"}, "values": {"band_gap_by_ACBN0_in_eV": 1.82, "mean_U_of_the_most_electronegative_anion's_p_shell_by_ACBN0_in_eV": 4.7}, "notes_on_the_results": {"notes": ["Band gap: those U's give 1.82 eV (Quantum ESPRESSO, which checks it, gives 1.86 eV). It is indirect, and the least direct one is 2.34 eV. In plain PBEsol, on the same structure, the gap is 1.33 eV."]}, "run_times": {"this_calculation": ["Octopus, PBEsol ACBN0 self-consistent DFT+U ground state with a second run without U (3 atoms, 4×4×4 k-mesh, 22×22×36 real-space grid): 66 s on 16 vCPUs (AMD EPYC)."]}}